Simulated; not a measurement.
{"formula": "La2Zn4SnGe3", "space_group": "P-4m2", "property": "relaxed structure and formation energy", "method": {"name": "r²SCAN", "program": "dft", "known_error": "On alloys and other crystals with few anions or none in our tests, it missed measured formation enthalpies by 0.05 eV per atom and volumes by 1.5% on average. Its competing phases and elements may have used any of our builds. Put on one zero, their energies agreed within 0.13 meV per atom in nine of ten, but about one magnetic run in fifty ended in another state."}, "notes": ["A learned potential took the relaxation's first steps, and DFT finished it. No distortion of lower symmetry was looked for, except any that an order of spins or orbitals brings, so the crystal may be unstable against one.", "The values with spin–orbit coupling rest on a further run, with no atom moved. All the others leave it out.", "The hull is built from a list of measured and predicted phases of these elements, in the same method. Most of those were relaxed by a learned potential and then loosely by DFT, which in a few left the potential's cell as it was.", "The states at the Fermi level are averaged over about 0.1 eV.", "A label such as Zn1 counts that element's sites, in the structure's order.", "Our list of phases has no other structure of this formula, so none was compared.", "r²SCAN puts grey tin, the reference for Sn, about 0.1 eV per atom too far below white tin, the metal (against the real difference in Mehl et al., arXiv:2010.07168). So a metal's formation energy can be about 0.1 eV too high for each Sn atom, as our fit to measured intermetallics also finds, with a wide scatter. That changes its energy above the hull only where elemental Sn is a competing phase."], "structure": {"cell": {"a": 4.536, "c": 10.103}, "sites": [["La", "2g", 0, 0.5, 0.2449], ["Zn", "1a", 0, 0, 0], ["Zn", "1b", 0.5, 0.5, 0], ["Zn", "2g", 0, 0.5, 0.6352], ["Sn", "1c", 0.5, 0.5, 0.5], ["Ge", "1d", 0, 0, 0.5], ["Ge", "2g", 0, 0.5, 0.875]], "relaxed_in": "r²SCAN", "before_relaxation": {"source": "a calculated one from the Alexandria database", "space_group": "P-4m2", "cell": {"a": 4.565, "c": 10.189}, "sites": [["La", "2g", 0, 0.5, 0.2448], ["Zn", "1a", 0, 0, 0], ["Zn", "1b", 0.5, 0.5, 0], ["Zn", "2g", 0, 0.5, 0.6357], ["Sn", "1c", 0.5, 0.5, 0.5], ["Ge", "1d", 0, 0, 0.5], ["Ge", "2g", 0, 0.5, 0.8746]]}}, "values": {"formation_energy_eV_per_atom": -0.467, "energy_above_hull_meV_per_atom": 65, "cohesive_energy_eV_per_atom": 3.33, "band_gap_eV": 0.0, "states_at_fermi_level_per_eV_per_atom": 0.31, "unenhanced_sommerfeld_coefficient_mJ_per_K2_per_mol_of_atoms": 0.73, "density_g_per_cm3": 7.0, "volume_Å3_per_atom": 20.79, "magnetic_order": "none", "formation_energy_with_spin_orbit_eV_per_atom": -0.467, "band_gap_with_spin_orbit_eV": 0.0, "states_at_fermi_level_with_spin_orbit_per_eV_per_atom": 0.31, "dimensions_of_bonding": 3, "is_polar": false, "nearest_neighbours_Å": {"Zn–Ge": 2.42, "Zn–Sn": 2.65, "La–Zn": 3.36}, "neighbours": {"La": "8 Zn (4 at 3.36 and 4 at 3.43 Å), 6 Ge at 3.43 Å and 2 Sn at 3.43 Å [1 more Ge at 3.74 Å]", "Zn1 and Zn2": "4 Ge at 2.60 Å, 4 Zn at 3.21 Å and 4 La at 3.36 Å", "Zn3": "3 Ge (1 at 2.42 and 2 at 2.65 Å), 2 Sn at 2.65 Å and 4 La at 3.43 Å", "Sn": "4 Zn at 2.65 Å, 4 Ge at 3.21 Å and 4 La at 3.43 Å [distorted cuboctahedron]", "Ge1": "4 Zn at 2.65 Å, 4 Sn at 3.21 Å and 4 La at 3.43 Å [distorted cuboctahedron]", "Ge2": "5 Zn (1 at 2.42 and 4 at 2.60 Å) and 4 La at 3.43 Å [1 more La at 3.74 Å]"}, "lowest_mixture_of_other_formulas": [{"formula": "La2Zn6Ge3", "space_group": "P-62m", "share_of_atoms": 0.433, "formation_energy_eV_per_atom": -0.513, "structure_is_from": "the Materials Project"}, {"formula": "La3Zn4Ge4", "space_group": "Immm", "share_of_atoms": 0.4, "formation_energy_eV_per_atom": -0.694, "structure_is_from": "OQMD"}, {"formula": "Sn", "share_of_atoms": 0.1}, {"formula": "La2Zn3Ge6", "space_group": "Cmcm", "share_of_atoms": 0.067, "formation_energy_eV_per_atom": -0.484, "structure_is_from": "the Materials Project"}], "energy_above_that_mixture_meV_per_atom": 65}, "notes_on_the_results": {"notes": ["The formation energy is relative to double hcp La, hcp Zn, grey Sn and diamond Ge.", "No lower state came from starting with parallel or opposed spins."]}, "run_times": {"relaxation_and_ground_state": ["The learned potential PET-MAD, first guess at the structure, which DFT may not use (10 atoms): 11 s on 4 vCPUs (AMD EPYC).", "r²SCAN single point, 8 runs (10 atoms): from 17 s (196 k-points, light settings) to 50 s (192 k-points, spin-polarised, light settings) on 4 vCPUs (Intel Xeon), summing to 4.5 min.", "r²SCAN single point, 4 runs (20 atoms, spin-polarised, light settings): from 10 s (98 k-points) to 20 s (96 k-points) on 16 vCPUs (AMD EPYC), summing to 55 s.", "r²SCAN relaxation (10 atoms, 196 k-points, 6 steps): 9 s on 16 vCPUs (AMD EPYC).", "r²SCAN single point with band energies (10 atoms, 216 k-points, bands at 121 k-points): 14 s on 16 vCPUs (AMD EPYC).", "r²SCAN single point with density of states (10 atoms, 147 k-points, 1,176-point k-mesh for the density of states): 12 s on 16 vCPUs (AMD EPYC).", "r²SCAN+SOC single point with density of states (10 atoms, 147 k-points, 1,176-point k-mesh for the density of states): 24 s on 16 vCPUs (AMD EPYC).", "Together these used 49 vCPU-minutes."]}}